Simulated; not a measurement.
{"formula": "CsNdP4O12", "space_group": "P2_1", "property": "piezoelectric response", "method": {"name": "r²SCAN, from the Berry phases and stresses of strained cells, the Born charges and the vibrations at Γ, at 0 K", "program": "our DFT code", "known_error": "In our tests of r²SCAN on three crystals like wurtzite, d₃₃ was 2 to 20% from the measured one, and a soft crystal's coefficients, or those whose electrons' and atoms' parts largely cancel, can be much further off; none of those tests used our PAW files with 4f in the core."}, "notes": ["The coefficients are the independent ones of one domain, in Voigt's notation, with x along a and y in the plane of a and b. e is for a held strain, and d for a free crystal. Both change sign in the inverted crystal.", "The remaining notes are on the crystal's structure and ground state.", "A real form can lie above another if it is made at high pressure or temperature. DFT can also misrank two forms, as r²SCAN puts rutile above anatase, and hcp Co above bcc.", "Nd is calculated as trivalent, with its 4f electrons held in the core, so their moment and levels are left out. Its PAW file is pslibrary's, regenerated with an added f projector that was set by agreement with VASP.", "The gap in r²SCAN is usually too narrow, but the 4f levels that are left out, above all Pr's and Tb's, can really lie inside a wide gap, and make the real one narrower still."], "values": {"largest_longitudinal_e_C_per_m2": 0.1, "largest_longitudinal_d_pC_per_N": 1.6, "largest_shear_d_pC_per_N": 4.0, "size_of_hydrostatic_d_pC_per_N": 0.4, "largest_longitudinal_g_mV_m_per_N": 29.3, "largest_thickness_coupling_k2_percent": 0.2, "largest_shear_thickness_coupling_k2_percent": 0.5, "largest_clamped_film_e31f_C_per_m2": 0.15, "largest_harvesting_figure_GPa": 0.4, "e_C_per_m2": {"e14": 0.05, "e16": 0.08, "e21": 0.07, "e22": 0.03, "e23": -0.02, "e25": -0.01, "e34": -0.03, "e36": -0.09}, "d_pC_per_N": {"d14": 1.1, "d16": 2.7, "d21": 0.8, "d22": 0.4, "d23": -0.7, "d25": -0.5, "d34": -0.6, "d36": -3.1}, "elastic_constants_GPa": {"C11": 97.8, "C12": 35.6, "C13": 27.8, "C22": 90.8, "C23": 33.8, "C33": 78.0, "C44": 34.9, "C55": 26.0, "C66": 29.0, "C15": 2.6, "C25": 9.1, "C35": -1.4, "C46": 4.2}}, "structure": {"cell": {"a": 7.165, "b": 9.234, "c": 8.832, "beta": 99.6}, "sites": [["Cs", "2a", 0.1704, 0.0002, 0.1759], ["Nd", "2a", 0.2989, 0.1646, 0.6973], ["P", "2a", 0.1453, 0.5369, 0.5427], ["P", "2a", 0.1927, 0.5919, 0.2267], ["P", "2a", 0.4164, 0.3915, 0.0699], ["P", "2a", 0.4405, 0.773, 0.6256], ["O", "2a", 0.0091, 0.1369, 0.8164], ["O", "2a", 0.0405, 0.1116, 0.4918], ["O", "2a", 0.1579, 0.4004, 0.632], ["O", "2a", 0.225, 0.4653, 0.1099], ["O", "2a", 0.2247, 0.5054, 0.3867], ["O", "2a", 0.2919, 0.6467, 0.6386], ["O", "2a", 0.3455, 0.702, 0.2335], ["O", "2a", 0.3466, 0.9157, 0.5937], ["O", "2a", 0.36, 0.3194, 0.9204], ["O", "2a", 0.4244, 0.9972, 0.9087], ["O", "2a", 0.4216, 0.2198, 0.4696], ["O", "2a", 0.4532, 0.2671, 0.198]], "relaxed_in": "r²SCAN", "starting_structure": "a calculated one from the Materials Project"}, "ground_state": {"method": "r²SCAN", "program": "our DFT code", "energy_above_hull_meV_per_atom": 7, "magnetic_order_without_4f_moments": "none"}, "notes_on_the_results": {"notes": ["The longitudinal e is largest in size along (x, y, z) = (−0.78, 0.62, 0.12), at +0.10 C/m². Of that, −0.06 comes from the electrons with the atoms held, and +0.16 from the atoms' shifts.", "A plate's most nearly longitudinal thickness vibration has a coupling k² of up to 0.2%, with the plate's normal along (x, y, z) = (−0.75, 0.64, 0.20). Along it, the static permittivity with the cell held is 5.9, and the stiffness against stretching is 89 GPa. A shear thickness vibration's k² is up to 0.5%, with the normal along (x, y, z) = (−0.97, 0.00, 0.23). Its motion is along (x, y, z) = (0.00, 1.00, 0.00), with an e of 0.09 C/m² in size and a stiffness at zero field of 27.4 GPa. The static permittivity along that normal is 6.0.", "In a film that its substrate holds in the plane, the transverse coefficient e₃₁,f, which is the charge on its faces for a stretch in the plane, is up to 0.15 C/m² in size, with the film's normal along (x, y, z) = (−0.75, 0.25, 0.62). With that normal, e₃₁,f is −0.15 C/m² for a stretch along (x, y, z) = (0.58, 0.70, 0.41), against +0.08 for one across that. Of the −0.15, +0.08 comes from the electrons with the atoms held, and −0.23 from the atoms' shifts. The harvesting figure e₃₁,f²/ε is up to 0.40 GPa, with the normal along (x, y, z) = (−0.75, 0.26, 0.61), where the film's relative permittivity is 6.0.", "In size, the largest longitudinal d is 1.6 pC/N, along (x, y, z) = (−0.77, 0.61, 0.19). The largest voltage coefficient g of a plate with electrodes on its faces, which is d over the free crystal's permittivity, both along its normal, is 29.3 mV m/N, along (x, y, z) = (−0.76, 0.61, 0.21). The largest shear coefficient of any cut is 4.0 pC/N in size, with the field along (x, y, z) = (−0.48, 0.00, 0.88), and the shear in the plane normal to the field. The hydrostatic coefficient, which is the polarisation that an equal pressure on all sides gives, is 0.4 pC/N in size. For a field along the polar axis, in whichever sense gives the larger result, the least of the three principal strain coefficients is −0.8 pC/N. That is no further from zero than its error of 0.8 pC/N, so its sign isn't settled.", "The remaining notes are on the crystal's structure and ground state.", "The crystal lies 7 meV per atom above another structure of this formula, a measured one (COD 1541197) in space group P2_1/c."]}, "run_times": {"this_property": ["Our DFT code, r²SCAN DFPT Γ-point phonons, permittivity and Born charges with their ground state (36 atoms, 20 k-points): 41 min on 16 vCPUs (Intel Xeon).", "Our DFT code, r²SCAN single point with Berry-phase polarisation, 9 runs (36 atoms, 36 k-points): 14 to 34 s each on 16 vCPUs, summing to 3.5 min.", "Together these used 12 vCPU-hours."]}}